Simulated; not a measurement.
{"formula": "BaUCuAs3", "space_group": "Cmcm", "property": "electric field gradients and quadrupole couplings", "method": {"name": "r²SCAN+rVV10", "program": "dft", "known_error": "In our tests on 74 crystals, none a known magnet or with a U, 83 quadrupole couplings lay typically 10% from the measured ones, but small ones can be far off, and in four salts with nearly degenerate d orbitals Fe's Mössbauer splittings were mostly 1.6 to 3 times too large."}, "notes": ["The gradients are for atoms at rest. Vzz is the tensor's principal value of largest size. A coupling is the size of eQVzz/h, for the isotope's tabulated quadrupole moment Q (Stone, IAEA, INDC(NDS)-0833, 2021). A site's number counts its element's sites in the structure's order.", "Spin–orbit coupling is left out, which can move the gradients at and beside U. In our tests it moved some heavy elements' by next to nothing, and Bi's in Bi₂Se₃ by over half.", "The gradients are those of the magnetic state, whose order, uneven filling of the orbitals or slight distortion can give a site a gradient or an asymmetry that the structure's symmetry forbids. Where it makes a site's atoms differ, the largest is given. An NQR line leaves out the hyperfine field of that order, which would split it.", "The remaining notes are on the crystal's structure and ground state.", "A partly filled 5f shell has several states in r²SCAN, and a calculation can end in one that is up to 0.1 eV per atom above the lowest, with another gap and another ranking of the magnetic orders. In our tests, r²SCAN's volumes for metals with moments on uranium ran from 4% too small to 7% too large.", "r²SCAN+rVV10 can choose the wrong magnetic order, or give one to a crystal that really has none."], "caution": "Some of these results are doubtful; see the notes after them.", "values": {"sites": {"Ba": {"Vzz_1e21_V_per_m2": -2.39, "asymmetry": 0.75, "isotope": "137Ba", "quadrupole_coupling_size_MHz": 13.7, "highest_NQR_line_MHz": 7.45}, "U": {"Vzz_1e21_V_per_m2": null}, "Cu": {"Vzz_1e21_V_per_m2": -0.77, "asymmetry": 0.93, "Vzz_axis": "along c", "isotope": "63Cu", "quadrupole_coupling_size_MHz": 4.11, "highest_NQR_line_MHz": 2.34}, "As1": {"Vzz_1e21_V_per_m2": -10.6, "asymmetry": 0.37, "isotope": "75As", "quadrupole_coupling_size_MHz": 79.5, "highest_NQR_line_MHz": 40.6}, "As2": {"Vzz_1e21_V_per_m2": 7.75, "asymmetry": 0.93, "isotope": "75As", "quadrupole_coupling_size_MHz": 58.3, "highest_NQR_line_MHz": 33.1}}}, "structure": {"cell": {"a": 4.163, "b": 13.798, "c": 10.399}, "sites": [["Ba", "4c", 0, 0.2559, 0.25], ["U", "4a", 0, 0, 0], ["Cu", "4c", 0, 0.5332, 0.25], ["As", "4c", 0, 0.9385, 0.25], ["As", "8f", 0, 0.3732, 0.5535]], "relaxed_in": "r²SCAN+rVV10", "starting_structure": "a calculated one from the Alexandria database"}, "ground_state": {"method": "r²SCAN+rVV10", "program": "dft", "energy_above_hull_meV_per_atom": 40, "magnetic_order": "antiferromagnetic"}, "notes_on_the_results": {"notes": ["In 10²¹ V/m², Vzz comes out as +18.7 (asymmetry 0.65) at U. That isn't given as a value, since the f shell may be partly filled, and this calculation can't be relied on for which of its orbitals are filled.", "By Löwdin's projections, Cu's d orbitals hold 9.68 electrons, and dxy + dx²−y² − (dxz + dyz)/2 − dz² is +0.04, with z along the axis of Vzz. These counts move charge from anions to cations, so they compare only between sites with like neighbours, and to about 0.03 electron. A positive imbalance makes Vzz more positive, but uneven p orbitals, which aren't counted, often outweigh it.", "Where the asymmetry is near 1, Vzz's sign and axis say little.", "The remaining notes are on the crystal's structure and ground state.", "The ground state's moments on uranium are the spins alone, without the orbital moments that spin–orbit coupling brings. The real moments on uranium, and their order, may be quite different, and in many such metals they vanish.", "Only some starts reach its moments, and DFT often gives such a metal moments that the real one lacks, so this one's may not be real.", "In r²SCAN+rVV10, a gap as narrow as this crystal's is often half the real one, or less.", "Spin–orbit coupling takes the ground state's largest spin moment from 0.70 to 0.31 μB."]}, "run_times": {"this_property": ["r²SCAN+rVV10 single point with electric field gradients, 2 runs (24 atoms, spin-polarised): 7.7 min (144 k-points) and 16 min (320 k-points) on 16 vCPUs (Intel Xeon).", "r²SCAN+rVV10 single point (24 atoms, 72 k-points, spin-polarised): 3.4 min on 16 vCPUs (Intel Xeon).", "Together these used 7.3 vCPU-hours."]}}